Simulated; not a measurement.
{"formula": "CuBi2", "space_group": "C2/m", "property": "optical response and colour of a metal", "method": {"name": "r²SCAN+rVV10", "program": "dft", "known_error": "In our tests on 21 metals, its reflectance near 633 nm missed the measured one by 4 percentage points in the median, but by 19 to 28 in copper, TiN and AuAl₂, and in an earlier test by 38 in VN."}, "notes": ["The spectrum is that of independent particles, without local fields or spin–orbit coupling. The free electrons' damping isn't calculated, but taken as 0.1 eV. The transitions between bands are smeared by 0.1 eV, and their lifetimes, which would smooth peaks and dips, are left out.", "A reflectance is a flat surface's at normal incidence, and the colour is that of its mirror reflection in daylight. They and ε are means over polarisations. The film is free-standing and has that mean ε, and the sunlight is AM1.5G. The sphere is far smaller than the wavelength, and a value for a range is a mean over photon energy.", "r²SCAN+rVV10 puts the filled d bands of Cu too high, so any transitions from them begin too low, in a true metal by some tenths of an eV.", "The lowest plasmon is taken as the first energy at which ε₁ rises through zero with an ε₂ under 2, or under 5 if that zero is sharp. The strongest peak of energy loss can lie far higher. Over 8 eV ε₁ often grazes zero, so the plasmon can be many eV wide, and another zero could have counted. Its energy hasn't been tested against measurement."], "structure": {"cell": {"a": 12.967, "b": 4.108, "c": 5.659, "beta": 101.25}, "sites": [["Cu", "4i", 0.2271, 0, 0.3606], ["Bi", "4i", 0.1628, 0, 0.8274], ["Bi", "4i", 0.4237, 0, 0.695]], "relaxed_in": "r²SCAN+rVV10", "starting_structure": "a calculated one from the Alexandria database"}, "values": {"unscreened_plasma_energy_of_free_electrons_eV": 5.54, "least_unscreened_plasma_energy_over_polarisations_eV": 4.67, "polarisation_of_plasmon_and_onset": "in the direction in which the crystal conducts best", "lowest_plasmon_eV": 14.43, "interband_onset_eV": null, "reflectance_percent": {"450 nm": 68, "550 nm": 69, "633 nm": 68, "650 nm": 69}, "permittivity_at_633_nm": {"ε1": -13, "ε2": 32}, "interband_ε2": {"0.5 eV": 83, "0.75 eV": 73, "1 eV": 51, "1.25 eV": 42, "1.5 eV": 42, "2 eV": 31, "3 eV": 14, "5 eV": 6.1}, "plasmonic_quality_−ε1/ε2_at_633_nm": 0.4, "colour_CIELAB": {"L*": 86, "a*": -1, "b*": 0, "C*": 1}, "sunlight_absorbed_by_an_opaque_piece_percent": 29, "daylight_through_a_10_nm_film_percent": 13, "width_of_hyperbolic_range_eV": 0.0, "absorption_of_a_small_sphere_in_water_um2_per_um3": {"400 to 700 nm": 10, "700 to 1350 nm": 3.2}, "mean_interband_ε2_from_800_to_2500_nm": 57}, "ground_state": {"method": "r²SCAN+rVV10", "program": "dft", "energy_above_hull_meV_per_atom": 137, "magnetic_order": "none"}, "notes_on_the_results": {"notes": ["The free electrons' plasma energy is 5.54 eV (6.0 nearly perpendicular to the ab plane, 5.8 along b and 4.7 at 3° from a). The plasmon is given for light polarised in the direction in which the crystal conducts best. With the transitions between bands, the lowest plasmon lies at 14.43 eV, where that polarisation's ε₁ rises through zero and ε₂, with the free electrons' part, is 0.73.", "For light polarised in the direction in which the crystal conducts best, the ε₂ of the transitions between bands is already over 1 at 0.3 eV, the lowest energy that is looked at, so no onset is given. A clear window, in which it stays under 1 just above the plasmon, is looked for only where the plasmon lies under 5 eV.", "At 633 nm, depending on the polarisation, the reflectance runs from 64 to 72%, a contrast of 8 points.", "The absorption of a small sphere of it in water has no strong, clear peak between 0.5 and 5 eV, but rises to 72 μm² per μm³ by 5 eV. The sphere's plasmon needs ε₁ near −3.5 and a small ε₂."]}, "run_times": {"this_property": ["r²SCAN+rVV10 single point with independent-particle optics (6 atoms, 480 k-points, 240-point k-mesh for the optics, 93 bands, k·p interpolation between the k-points): 35 s on 16 vCPUs (Intel Xeon)."]}}